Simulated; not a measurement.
{"formula": "NaTl3Mn2Br9", "space_group": "P-3m1", "property": "magnetic ground state among collinear orders", "method": {"name": "r²SCAN+U+rVV10 (U = 1.7 eV on Mn)", "program": "dft", "known_error": "On oxides and halides with a U in our tests, it told rightly whether a magnet has a net moment or is an antiferromagnet in 158 of 184, missed measured ordered moments by 0.3 μB on average, and gave an order to 10 of 11 that really have none. Its competing phases and elements may have used any of our builds. Put on one zero, their energies agreed within 0.13 meV per atom in nine of ten, but about one magnetic run in fifty ended in another state."}, "notes": ["The moments are spins alone, and a site's is that within a sphere whose radius is about 0.4 of its atom's shortest bond.", "A label such as Br1 counts that element's sites, in the structure's order.", "The values with spin–orbit coupling rest on a further run, with no atom moved and the spins started along c. All the others leave it out.", "The polarisation is averaged over about 0.1 eV."], "caution": "Some of these results are doubtful; see the notes after them.", "values": {"magnetic_order": "ferromagnetic", "kind_of_order_is_decided_in_this_method": true, "net_moment_μB_per_formula_unit": 9.0, "magnetisation_T": 0.24, "site_moments_μB": {"Mn": 4.28, "Br1": -0.04}, "spin_polarisation_at_fermi_level_percent": 100, "whole_band_gap_of_the_insulating_spin_eV": 3.65, "with_spin_orbit": {"sizes_of_spin_moments_μB": {"Mn": 4.28}, "net_spin_moment_μB_per_formula_unit": 9.01}, "without_it_on_the_same_k_points": {"sizes_of_spin_moments_μB": {"Mn": 4.28}, "net_spin_moment_μB_per_formula_unit": 9.0}, "list_of_orders": [{"order": "parallel spins", "energy_meV_per_magnetic_atom": 0}, {"order": "spins opposed in none of the Mn–Mn pairs at 5.27 Å and all at 7.52 Å", "energy_meV_per_magnetic_atom": 4.8}, {"order": "spins opposed in 1/6 of the Mn–Mn pairs at 5.27 Å and 1/3 at 7.52 Å", "energy_meV_per_magnetic_atom": 34}, {"order": "spins opposed in 1/3 of the Mn–Mn pairs at 5.27 Å and 1/3 at 7.52 Å", "energy_meV_per_magnetic_atom": 70}, {"order": "spins opposed in all of the Mn–Mn pairs at 5.27 Å and none at 7.52 Å", "energy_meV_per_magnetic_atom": 198}]}, "structure": {"cell": {"a": 7.455, "c": 9.208}, "sites": [["Na", "1a", 0, 0, 0], ["Tl", "1b", 0, 0, 0.5], ["Tl", "2d", "1/3", "2/3", 0.1372], ["Mn", "2d", "1/3", "2/3", 0.6654], ["Br", "3f", 0.5, 0, 0.5], ["Br", "6i", 0.1711, 0.8289, 0.8218]], "relaxed_in": "r²SCAN+U+rVV10 (U = 1.7 eV on Mn)", "starting_structure": "a calculated one from the Alexandria database"}, "ground_state": {"method": "r²SCAN+U+rVV10", "program": "dft", "energy_above_hull_meV_per_atom": 79}, "notes_on_the_results": {"notes": ["By their coarse meshes of k-points, the list's energies can be several meV off.", "The crystal's relaxation moved far from the starting structure.", "The pairs that Br bridges at over 140° are Mn–Br–Mn at 5.27 Å (180°).", "This is the lowest state found from 14 collinear starts. The list's distances and energies, per Mn, are from rougher runs with fewer k-points, on the structure relaxed from parallel spins. With the two compared states relaxed and with the full k-points, the best other state lies 4.6 meV per Mn higher. The list leaves out further states, from +75 up.", "The electrons with a U may settle in several states, and this is the lowest that a search found in this cell.", "The ground state's Fermi level lies about 0.3 eV below a gap of about 2.9 eV, with 1 hole between them for every 15 atoms. It is a half-metal, with its gap in the minority spin.", "The crystal comes out as a metal with its U, which suits insulators: a U favours moments, and an order of charges or orbitals that would open a gap can be missed."]}}